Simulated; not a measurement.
{"formula": "Rb4Ca3Cl10", "space_group": "I4/mmm", "property": "phonon spectrum", "method": {"name": "harmonic phonons by finite displacements in r²SCAN+rVV10", "program": "Our DFT code for the forces and phonopy 4.13 for the interpolation, with our own scripts for the force constants and sums", "known_error": "In our tests of r²SCAN, 11 of 136 crystals with a measured structure had an imaginary mode, and in 7 crystals whose lowest mode was at 20i to 73i cm⁻¹, VASP's lay within 9 cm⁻¹ of it."}, "notes": ["The force constants are from frozen waves at 4 distinct wavevectors, on a superlattice that is at least 10 Å across.", "The LO–TO splitting is from Born charges and ε∞ found by perturbation theory in our DFT code with r²SCAN.", "The optical frequencies at Γ are without the shift of the longitudinal modes.", "The zone's boundary is listed only where a wave doubles the cell.", "The dispersion's lines are in the reciprocal axes of the conventional cell, and run from Γ up to the wave that doubles the primitive cell. A point with * is interpolated, which is least sure for the lowest branches, and can make a real mode imaginary. At ζ = 0 the longitudinal modes have their shift for that direction.", "A negative frequency is an imaginary one.", "Wavevectors q are in the reciprocal axes of the conventional cell.", "The remaining notes are on the crystal's structure and ground state.", "The gap of a halide in r²SCAN+rVV10 is typically 25 to 35% too narrow, by our tests."], "caution": "Some of these results are doubtful; see the notes after them.", "structure": {"cell": {"a": 5.316, "c": 37.478}, "sites": [["Rb", "4e", 0, 0, 0.2992], ["Rb", "4e", 0, 0, 0.4307], ["Ca", "2a", 0, 0, 0], ["Ca", "4e", 0, 0, 0.1432], ["Cl", "4c", 0, 0.5, 0], ["Cl", "4e", 0, 0, 0.0712], ["Cl", "4e", 0, 0, 0.2142], ["Cl", "8g", 0, 0.5, 0.1398]], "relaxed_in": "r²SCAN+rVV10", "starting_structure": "a calculated one from the Alexandria database"}, "values": {"has_imaginary_modes": true, "most_imaginary_frequency_cm-1": -54, "most_imaginary_at": "q = (1/2, 1/2, 0)", "highest_frequency_cm-1": 344, "optical_frequencies_at_gamma_cm-1": [21, 21, 23, 23, 29, 29, 30, 30, 39, 39, 41, 41, 50, 56, 62, 62, 62, 69, 69, 69, 69, 72, 73, 73, 76, 76, 80, 91, 104, 104, 104, 111, 111, 112, 112, 125, 149, 188, 247, 267, 303, 303, 303, 303, 303, 304, 304, 307], "highest_longitudinal_frequency_at_gamma_cm-1": 344, "frequencies_at_zone_boundary_cm-1": {"q = (1/2, 1/2, 0)": [-54, -48, -46, -38, -31, -31, -30, 6, 19, 30, 31, 36, 36, 36, 39, 48, 52, 58, 66, 67, 69, 72, 81, 90, 94, 106, 108, 109, 115, 115, 116, 124, 124, 135, 177, 224, 240, 240, 241, 249, 249, 250, 250, 250, 250, 258, 262, 271, 286, 298, 300], "q = (1/2, 0, 1/2)": [-43, -14, 30, 30, 35, 36, 36, 37, 37, 38, 39, 42, 47, 49, 57, 57, 59, 66, 66, 70, 71, 73, 82, 82, 84, 85, 85, 86, 95, 98, 102, 103, 104, 113, 116, 120, 140, 180, 227, 250, 253, 254, 257, 260, 268, 275, 293, 297, 303, 303, 303], "q = (0, 0, 1)": [12, 12, 17, 17, 26, 26, 27, 27, 31, 31, 34, 36, 36, 40, 43, 43, 62, 63, 64, 64, 66, 66, 69, 70, 70, 73, 73, 76, 76, 80, 99, 104, 104, 109, 111, 111, 112, 112, 137, 151, 184, 254, 278, 303, 303, 303, 303, 304, 304, 310, 330]}, "dispersion_cm-1": {"(ζ, 0, 0)": {"ζ = 0": [0, 0, 0, 21, 21, 23, 23, 29, 29, 30, 39, 39, 40, 41, 50, 55, 58, 62, 62, 63, 69, 69, 69, 72, 73, 73, 75, 76, 76, 80, 91, 104, 104, 104, 111, 111, 112, 125, 135, 149, 188, 247, 267, 303, 303, 303, 303, 303, 304, 307, 344], "ζ = 1/2*": [-43, -13, 30, 30, 35, 35, 36, 37, 37, 38, 39, 41, 47, 51, 56, 57, 58, 64, 68, 70, 71, 73, 81, 83, 84, 85, 85, 86, 95, 98, 102, 103, 104, 115, 115, 121, 140, 180, 227, 250, 253, 255, 257, 260, 268, 275, 293, 297, 303, 303, 303], "ζ = 1": [12, 12, 17, 17, 26, 26, 27, 27, 31, 31, 34, 36, 36, 40, 43, 43, 62, 63, 64, 64, 66, 66, 69, 70, 70, 73, 73, 76, 76, 80, 99, 104, 104, 109, 111, 111, 112, 112, 137, 151, 184, 254, 278, 303, 303, 303, 303, 304, 304, 310, 330]}, "(ζ, ζ, 0)": {"ζ = 0": [0, 0, 0, 21, 21, 23, 23, 29, 29, 30, 39, 39, 40, 41, 50, 55, 58, 62, 62, 63, 69, 69, 69, 72, 73, 73, 75, 76, 76, 80, 91, 104, 104, 104, 111, 111, 112, 125, 135, 149, 188, 247, 267, 303, 303, 303, 303, 303, 304, 307, 344], "ζ = 1/4*": [-15, -14, 17, 23, 27, 28, 32, 32, 33, 34, 38, 38, 41, 43, 49, 50, 52, 55, 57, 60, 61, 71, 79, 82, 83, 95, 97, 103, 104, 104, 109, 113, 118, 140, 163, 165, 166, 172, 172, 178, 184, 237, 259, 274, 283, 287, 287, 288, 317, 321, 326], "ζ = 1/2": [-54, -48, -46, -38, -31, -31, -30, 6, 19, 30, 31, 36, 36, 36, 39, 48, 52, 58, 66, 67, 69, 72, 81, 90, 94, 106, 108, 109, 115, 115, 116, 124, 124, 135, 177, 224, 240, 240, 241, 249, 249, 250, 250, 250, 250, 258, 262, 271, 286, 298, 300]}, "(0, 0, ζ)": {"ζ = 0": [0, 0, 0, 21, 21, 23, 23, 29, 29, 30, 30, 39, 39, 41, 41, 55, 56, 62, 62, 62, 69, 69, 69, 69, 73, 73, 76, 76, 80, 85, 91, 104, 104, 108, 111, 111, 112, 112, 134, 149, 190, 247, 285, 303, 303, 303, 303, 304, 304, 307, 331], "ζ = 1/2*": [7, 7, 19, 19, 20, 24, 24, 28, 28, 31, 31, 37, 37, 42, 42, 49, 60, 62, 63, 63, 68, 68, 70, 70, 73, 73, 76, 76, 76, 80, 97, 104, 104, 109, 111, 111, 112, 112, 136, 150, 187, 250, 282, 303, 303, 303, 303, 304, 304, 308, 330], "ζ = 1": [12, 12, 17, 17, 26, 26, 27, 27, 31, 31, 34, 36, 36, 40, 43, 43, 62, 63, 64, 64, 66, 66, 69, 70, 70, 73, 73, 76, 76, 80, 99, 104, 104, 109, 111, 111, 112, 112, 137, 151, 184, 254, 278, 303, 303, 303, 303, 304, 304, 310, 330]}}, "density_of_states": {"bin_width_cm-1": 20, "percent_of_modes": [2, 17, 13, 12, 7, 11, 3, 3, 2, 2, 1, 3, 3, 5, 5, 6, 1, 0], "percent_imaginary": 4.4}, "mean_frequency_cm-1": null, "zero_point_energy_meV_per_atom": null, "vibrational_entropy_J_per_K_mol_atoms": null, "isochoric_heat_capacity_J_per_K_mol_atoms": null}, "ground_state": {"method": "r²SCAN+rVV10", "program": "our DFT code", "energy_above_hull_meV_per_atom": 21, "magnetic_order": "none"}, "notes_on_the_results": {"notes": ["There are imaginary modes at 2 of the 4 wavevectors that were calculated. The lowest calculated mode is 54i cm⁻¹ at q = (1/2, 1/2, 0). It has 100% of its kinetic energy on Cl, and moves the atoms mostly perpendicular to c. Cl moves furthest. So the crystal would distort at 0 K, unless zero-point motion prevents it. Heat can make such a structure stable, which harmonic phonons can't show.", "The sums over the modes don't count as values, since they need every mode to be real. With every imaginary mode, which is 4.4% of all, taken as a real one of the same size, the sums over the zone give a mean frequency of 122 cm⁻¹, a zero-point energy of 22.6 meV per atom, and at 298 K an entropy of 47.1 and a heat capacity of 23.9 J/(K·mol of atoms)."]}, "run_times": {"this_property": ["Our DFT code, r²SCAN+rVV10 single point (17 atoms, 72 k-points): 58 s on 4 vCPUs (Intel Xeon).", "Our DFT code, r²SCAN+rVV10 single point, 51 runs: from 19 s (17 atoms, 72 k-points) to 3.2 min (34 atoms, 36 k-points) on 16 vCPUs (Intel Xeon), summing to 45 min.", "Our DFT code, r²SCAN DFPT permittivity and Born charges with their ground state (17 atoms, 25 k-points, further k-points of its own for the field's response): 19 s on 16 vCPUs (Intel Xeon).", "phonopy, phonon spectrum and thermal properties from given force constants (17 atoms): 5 s on 4 vCPUs (AMD EPYC).", "phonopy, phonon density of states from given force constants (17 atoms): 3 s on 4 vCPUs (AMD EPYC).", "phonopy, phonon dispersion from given force constants (17 atoms): 2 s on 4 vCPUs (AMD EPYC).", "Together these used 12 vCPU-hours."]}}